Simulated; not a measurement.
{"material": "amorphous Zr₇₃La₂₁Ti₆ oxide", "nominal_atomic_percent": {"La": 7.25, "O": 65.46, "Ti": 2.07, "Zr": 25.22}, "how_its_cells_were_made": "The learned potential PET-MAD-S 1.6 cooled 6 melts of about 100 atoms (starting temperature 3800 to 4100 K) at 84 to 260 K/ps, with its pressure corrected to DFT's, to 45% of their starting temperature, and then to 300 K in a few ps. VASP, in r²SCAN+rVV10 without spin, then relaxed each glass's atoms and volume at 0 K. Springs kept the hot anions from pairing. So fast a quench leaves more disorder than a real glass has, and the composition may really crystallise or unmix.", "cell": "Number 3 of 6. One cell's values scatter about the glass's.", "atoms_in_the_cell": {"La": 8, "O": 66, "Ti": 2, "Zr": 25}, "structure": {"method": "A learned potential's quench, last relaxed in r²SCAN+rVV10 by our DFT code.", "cubic_cell_side_angstrom": 11.01, "positions_angstrom": {"La": [[0.01, 4.08, 8.31], [7.49, 9.82, 5.43], [2.04, 0.1, 8.17], [6.63, 2.38, 10.7], [10.75, 8.08, 6.9], [4.37, 8.18, 7.4], [0.1, 0.54, 4.18], [4.06, 3.77, 7.52]], "O": [[10.07, 10.5, 6.24], [7.08, 0.83, 1.59], [10.23, 4.69, 10.5], [3.84, 7.3, 9.57], [1.72, 8.75, 8.17], [8.56, 3.58, 2.27], [6.98, 9.8, 7.73], [2.17, 10.68, 5.38], [3.13, 7.63, 5.43], [5.86, 6.11, 8.05], [8.89, 8.13, 8.74], [0.45, 8.31, 4.68], [3.75, 1.28, 7.23], [2.39, 8.72, 0.08], [8.94, 0.31, 9.0], [6.11, 3.55, 3.12], [4.12, 10.2, 8.91], [6.98, 9.14, 3.07], [3.98, 2.05, 0.42], [1.33, 0.05, 10.8], [7.2, 5.06, 5.78], [0.25, 6.44, 8.7], [3.63, 7.41, 2.97], [0.62, 5.45, 6.33], [8.64, 6.45, 2.52], [0.17, 2.8, 3.16], [1.45, 5.79, 3.94], [9.23, 2.33, 0.03], [3.36, 4.38, 2.11], [5.95, 0.74, 3.98], [6.37, 0.31, 9.86], [5.94, 7.7, 5.67], [8.9, 3.06, 7.64], [1.69, 10.43, 2.54], [8.73, 0.32, 3.71], [3.32, 1.7, 3.32], [0.16, 5.47, 1.89], [5.08, 2.68, 5.52], [11.0, 7.71, 10.86], [1.3, 2.67, 0.69], [7.22, 9.32, 0.66], [9.8, 5.28, 4.42], [9.61, 9.95, 10.92], [5.22, 7.42, 0.83], [9.86, 8.79, 2.38], [2.37, 3.43, 9.05], [6.04, 8.38, 9.54], [6.05, 2.55, 8.28], [10.47, 0.38, 1.63], [8.69, 7.77, 5.82], [4.17, 9.91, 3.8], [6.23, 6.31, 3.23], [2.23, 5.69, 0.02], [8.27, 3.01, 4.8], [7.5, 1.05, 6.56], [4.94, 4.4, 10.27], [5.13, 10.37, 6.22], [10.94, 2.31, 5.95], [7.59, 6.43, 10.91], [0.15, 1.51, 8.64], [4.16, 10.56, 1.05], [8.84, 5.61, 8.18], [1.23, 7.89, 2.32], [4.3, 5.36, 4.93], [2.44, 3.83, 5.37], [3.0, 5.92, 7.43]], "Ti": [[4.88, 6.96, 4.34], [2.37, 5.81, 5.75]], "Zr": [[2.33, 8.87, 3.89], [7.79, 9.61, 9.59], [7.07, 7.47, 1.69], [10.36, 0.85, 10.46], [5.57, 10.47, 2.48], [4.2, 3.54, 3.82], [0.54, 9.38, 0.98], [10.43, 3.64, 1.3], [10.55, 6.94, 3.29], [4.0, 0.62, 5.16], [7.25, 3.1, 6.58], [1.77, 7.3, 9.7], [5.66, 6.33, 10.05], [3.03, 3.78, 10.89], [7.48, 1.96, 3.3], [7.87, 4.94, 3.73], [8.71, 10.32, 1.85], [5.69, 0.43, 7.94], [2.26, 6.09, 2.04], [7.59, 6.59, 7.02], [9.54, 6.52, 9.97], [2.52, 1.03, 1.36], [4.39, 9.09, 10.64], [9.56, 1.12, 7.28], [0.34, 3.94, 4.79]]}}, "density": {"method": "The volume that VASP's r²SCAN+rVV10 gave after the learned potential's quench.", "known_error": "It was 4% from the measured density (root mean square) in 45 oxide glasses and dense films.", "g_per_cm3": 5.65}, "thermal_conductivity": {"method": "Calculated by the harmonic theory of Allen and Feldman, in r²SCAN+rVV10 without spin, by our plane-wave PAW DFT code. That relaxed the cell's atoms again at its volume, to 0.003 eV/Å, and found its force constants by perturbation theory, at 500 eV and Γ. They were interpolated to 4×4×4 wavevectors, with the long-ranged forces of the Born charges. A mode's diffusivity sums its couplings to the others by the heat flux, and we gave that sum's delta function a Gaussian's standard deviation of 1.1 meV, which is four spacings of the lower half of the modes. The modes have Bose–Einstein statistics, and the structure is frozen at every temperature. Anharmonicity, the long free paths of sound waves, any electrons' heat and a film's interfaces are left out.", "known_error": "It usually reads low, and it failed its check on films. For about 55 bulk oxide glasses at room temperature, it gave a median 0.8 of the measured value, and 0.65 to 1.1 for eight in ten. About a quarter of those were measured as diffusivities, which we multiplied by our own heat capacities. For 19 oxide and nitride films the median was 0.8 too, but that range was 0.5 to 1.6, and it predicted the changes between one laboratory's films no better than assuming none. In–Zn and In–Ga–Zn oxides read 0.45 to 0.75, and no oxide of Hf or Zr could be checked. Other temperatures are nearly unchecked, and the cold values can be much lower still, as Si₃N₄'s was at 100 K.", "at_300_k_w_per_m_k": 0.916, "along_x_y_and_z_at_300_k_w_per_m_k": [0.917, 0.955, 0.875], "by_temperature_w_per_m_k": {"100 K": 0.445, "150 K": 0.631, "200 K": 0.763, "250 K": 0.853, "300 K": 0.916, "400 K": 0.992, "500 K": 1.03, "600 K": 1.06}}, "dielectric_response": {"method": "Perturbation theory in r²SCAN+rVV10 by our DFT code, on a shifted 2×2×2 mesh, with the ions' part from the harmonic modes at Γ. One soft mode can dominate that part in a cell.", "known_error": "These weren't themselves checked against measurements. In 356 oxide cells both constants were a median 2% above those of a method in VASP, whose static constant erred by about 25% against measured oxides. That one was 1.6 to 1.8 times too high for five of nine films with much La or Zr, and only 0.4 to 0.6 of the four highest measured constants, those of Nb₂O₅, SrTa₂O₆, LaLuO₃ and a bismuth borate.", "electronic_dielectric_constant": 4.64, "static_dielectric_constant": 28.6, "mean_born_charges_e": {"La": 4.3, "O": -2.61, "Ti": 4.61, "Zr": 5.14}}, "notes_on_the_results": {"remarks": ["1 of the 6 melts showed Bragg peaks at first, and ended amorphous only when cooled again, faster."]}, "run_times": ["r²SCAN+rVV10 relaxation, perturbation theory with a field and Allen–Feldman sums in our DFT code (101 atoms): 585 s on 16 vCPUs (AMD EPYC)."]}